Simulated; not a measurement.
{"material": "amorphous Dy₀.₈Mg₀.₂O₁.₄ on GaN", "family": "amorphous insulators on GaN and silicon carbide", "design": {"channel": "GaN", "host": "Dy", "guest": "Mg", "share": 0.2, "nitrogen": 0}, "what": "one cell of amorphous Dy₀.₈Mg₀.₂O₁.₄", "formula": "Dy32Mg8O56", "method": "Quenched from the melt with the learned potential PET-MAD, which also gave the vibrations, and relaxed with its cell in r²SCAN (our DFT code). The gap with vibrations is from one snapshot, so its difference from the gap at rest is noisy. A gap is at Γ. It passes over one filled level for every 20 anions, and up to as many empty ones that are spread over fewer than ten atoms. The optical permittivity is from r²SCAN in VASP.", "check_against_measurements": {"summary": "Barriers for holes were compared with 18 photoemission values from three groups, mostly of simple oxides on GaN. A change of insulator within one group's values was 0.63 eV off, against 1.03 eV for predicting no change, but among the metal oxides alone it was hardly better than predicting no change. Barriers for electrons failed the same check (1.6 eV off, no better than no change), and oxynitrides, the interface's own dipole and the other properties are unchecked.", "properties": {"barrier for holes": {"bar": "missed, with an error in a change of 0.63 eV, where 0.5 was allowed and predicting no change gives 1.03", "least_change_taken_as_resolved": "0.65 eV"}}, "failed": {"barrier for electrons": "an error in a change of 1.63 eV, against a bar of 0.50 and 1.60 for predicting no change"}}, "caveats": ["The learned potential treated Dy as Y. DFT has Dy with its 4f shell in the core, so the edges leave out any 4f levels.", "The hybrid's gaps of these glasses can miss those of real films by about 2 eV either way. Silica's is 9.9 eV against a measured 8.9 (Afanas'ev and Stesmans, 2000), and MgO's barriers on GaN are 2.3 eV for holes and 0.1 for electrons, against a measured 1.2 and 2.8 (Supardan and colleagues, 2019)."], "caution": "Some of these results are doubtful; see the notes after them.", "quench_ps": 13.8, "partly_crystallised": false, "density_g_cm3": 7.381, "optical_permittivity_zz": 3.68, "gap_ev": {"r2scan": 3.512, "hse06": 4.487, "dielectric_dependent_pbe0": 5.414, "dielectric_dependent_pbe0_with_vibrations": 5.213}, "cations": {"Dy": {"anions_around": 5.969, "median_bond_angstrom": 2.274}, "Mg": {"anions_around": 4.625, "median_bond_angstrom": 2.019}}, "largest_force_left_ev_angstrom": 0.013, "structure_from_learned_potential": {"lattice_angstrom": [[11.256, 0.0, 0.0], [0.0, 11.256, 0.0], [0.0, 0.0, 11.256]], "sites_fractional": [["Dy", 0.8663, 0.7699, 0.2085], ["Dy", 0.8197, 0.3766, 0.6002], ["O", 0.7131, 0.343, 0.1361], ["Dy", 0.8923, 0.1683, 0.3893], ["O", 0.1974, 0.0009, 0.9924], ["O", 0.2574, 0.1968, 0.1429], ["O", 0.0042, 0.01, 0.4505], ["Dy", 0.4095, 0.1147, 0.4733], ["O", 0.9511, 0.7461, 0.6204], ["Dy", 0.3644, 0.679, 0.5588], ["O", 0.4322, 0.9719, 0.3142], ["O", 0.7527, 0.7048, 0.046], ["Dy", 0.5982, 0.8932, 0.7311], ["Mg", 0.7904, 0.7791, 0.8895], ["O", 0.2483, 0.4813, 0.2073], ["O", 0.6832, 0.9224, 0.1805], ["O", 0.6659, 0.2612, 0.6533], ["O", 0.0456, 0.5103, 0.3532], ["O", 0.6809, 0.5116, 0.566], ["Mg", 0.4048, 0.7877, 0.2786], ["Dy", 0.6565, 0.535, 0.089], ["O", 0.952, 0.7396, 0.873], ["Dy", 0.5501, 0.2907, 0.2499], ["O", 0.0057, 0.7711, 0.3712], ["Dy", 0.6996, 0.0717, 0.044], ["O", 0.1916, 0.7738, 0.5827], ["Dy", 0.3635, 0.8086, 0.8869], ["O", 0.8238, 0.3476, 0.4047], ["O", 0.5109, 0.4645, 0.3608], ["Mg", 0.0501, 0.3388, 0.8452], ["Dy", 0.3652, 0.0372, 0.132], ["Dy", 0.5841, 0.5893, 0.7776], ["Dy", 0.5823, 0.7988, 0.0647], ["Dy", 0.0348, 0.5943, 0.9594], ["O", 0.3839, 0.845, 0.0901], ["O", 0.535, 0.0339, 0.601], ["O", 0.4693, 0.413, 0.1039], ["Dy", 0.8662, 0.8855, 0.5155], ["O", 0.8903, 0.1891, 0.5915], ["O", 0.7794, 0.5745, 0.2493], ["O", 0.7646, 0.9893, 0.67], ["Dy", 0.1371, 0.8473, 0.0878], ["Dy", 0.2109, 0.4062, 0.4011], ["Dy", 0.6491, 0.6171, 0.3941], ["O", 0.646, 0.1897, 0.8887], ["O", 0.3374, 0.2596, 0.3596], ["O", 0.9613, 0.9233, 0.1122], ["Dy", 0.0575, 0.6414, 0.5061], ["O", 0.5032, 0.753, 0.4342], ["O", 0.8637, 0.1529, 0.9691], ["O", 0.2601, 0.7132, 0.3382], ["O", 0.6539, 0.4498, 0.9117], ["O", 0.7562, 0.0337, 0.4203], ["Dy", 0.2672, 0.3576, 0.0425], ["Dy", 0.2304, 0.1143, 0.8457], ["Mg", 0.4155, 0.5298, 0.2236], ["O", 0.1917, 0.9699, 0.2361], ["O", 0.9898, 0.2103, 0.2245], ["O", 0.1863, 0.7488, 0.9051], ["O", 0.1246, 0.2359, 0.9564], ["O", 0.0425, 0.6784, 0.1315], ["Dy", 0.1721, 0.1525, 0.309], ["Dy", 0.1615, 0.8854, 0.4103], ["Dy", 0.2884, 0.4058, 0.7242], ["Dy", 0.5358, 0.3774, 0.5376], ["Mg", 0.804, 0.3492, 0.9562], ["O", 0.4084, 0.0056, 0.8318], ["O", 0.667, 0.9203, 0.9218], ["O", 0.5785, 0.2111, 0.4232], ["O", 0.755, 0.7847, 0.3883], ["O", 0.0885, 0.0146, 0.7477], ["O", 0.3969, 0.2614, 0.6232], ["O", 0.5055, 0.6757, 0.9347], ["O", 0.5304, 0.15, 0.1119], ["O", 0.1719, 0.4669, 0.8825], ["Dy", 0.0748, 0.8216, 0.7514], ["Dy", 0.8982, 0.4208, 0.2356], ["Dy", 0.0256, 0.1097, 0.0639], ["Mg", 0.5451, 0.3133, 0.9768], ["O", 0.443, 0.5133, 0.658], ["O", 0.2181, 0.5176, 0.5597], ["O", 0.087, 0.2666, 0.4419], ["O", 0.2302, 0.0548, 0.485], ["O", 0.6994, 0.7337, 0.7496], ["O", 0.9304, 0.4454, 0.0337], ["Dy", 0.6168, 0.9212, 0.3595], ["Dy", 0.8147, 0.1491, 0.7755], ["O", 0.4446, 0.762, 0.7126], ["Dy", 0.0841, 0.1374, 0.5921], ["Mg", 0.1425, 0.6143, 0.2518], ["Dy", 0.5025, 0.1672, 0.759], ["Mg", 0.6808, 0.1191, 0.5486], ["O", 0.3852, 0.2853, 0.8813], ["O", 0.5307, 0.6633, 0.2063], ["O", 0.1543, 0.2659, 0.7195], ["O", 0.885, 0.3412, 0.7909]]}, "structure_after_r2scan": {"lattice_angstrom": [[11.243, 0.072, 0.1], [0.072, 11.214, 0.033], [0.1, 0.033, 11.226]], "sites_fractional": [["Dy", 0.8619, 0.7703, 0.2072], ["Dy", 0.8185, 0.3771, 0.5997], ["O", 0.7118, 0.3414, 0.1358], ["Dy", 0.8933, 0.1682, 0.3889], ["O", 0.1968, 0.0003, 0.9923], ["O", 0.2597, 0.1978, 0.1396], ["O", 0.0054, 0.0104, 0.4539], ["Dy", 0.4092, 0.1148, 0.4735], ["O", 0.9541, 0.7491, 0.625], ["Dy", 0.3664, 0.6777, 0.5613], ["O", 0.4311, 0.9735, 0.312], ["O", 0.7529, 0.7032, 0.045], ["Dy", 0.5975, 0.8926, 0.7339], ["Mg", 0.7895, 0.7762, 0.887], ["O", 0.246, 0.481, 0.2063], ["O", 0.6849, 0.9181, 0.1809], ["O", 0.6657, 0.2611, 0.652], ["O", 0.0444, 0.5118, 0.3577], ["O", 0.6772, 0.5118, 0.5654], ["Mg", 0.4042, 0.7876, 0.2803], ["Dy", 0.6575, 0.5333, 0.0884], ["O", 0.9524, 0.7409, 0.8732], ["Dy", 0.5452, 0.2889, 0.2477], ["O", 0.005, 0.7747, 0.3758], ["Dy", 0.7007, 0.0698, 0.043], ["O", 0.1939, 0.775, 0.5852], ["Dy", 0.3635, 0.8078, 0.8889], ["O", 0.8228, 0.3484, 0.4043], ["O", 0.5073, 0.4647, 0.3599], ["Mg", 0.0488, 0.3403, 0.8468], ["Dy", 0.3662, 0.0363, 0.1287], ["Dy", 0.5838, 0.5881, 0.7753], ["Dy", 0.5818, 0.7987, 0.0651], ["Dy", 0.0351, 0.5967, 0.9617], ["O", 0.3816, 0.8418, 0.0912], ["O", 0.5347, 0.0321, 0.6003], ["O", 0.4684, 0.4144, 0.1018], ["Dy", 0.8673, 0.8825, 0.5125], ["O", 0.8887, 0.1892, 0.589], ["O", 0.7795, 0.5746, 0.2478], ["O", 0.7629, 0.989, 0.6689], ["Dy", 0.1379, 0.8473, 0.0919], ["Dy", 0.211, 0.4074, 0.4018], ["Dy", 0.6467, 0.616, 0.392], ["O", 0.6468, 0.1874, 0.8865], ["O", 0.3391, 0.2592, 0.3568], ["O", 0.9614, 0.9244, 0.1136], ["Dy", 0.0618, 0.644, 0.51], ["O", 0.5015, 0.7538, 0.4343], ["O", 0.8642, 0.1537, 0.9687], ["O", 0.258, 0.7118, 0.3384], ["O", 0.6551, 0.4501, 0.9098], ["O", 0.7584, 0.032, 0.4173], ["Dy", 0.2683, 0.36, 0.0398], ["Dy", 0.2294, 0.1153, 0.8444], ["Mg", 0.4129, 0.531, 0.2225], ["O", 0.1924, 0.9708, 0.2365], ["O", 0.9926, 0.2124, 0.2242], ["O", 0.1861, 0.7484, 0.9083], ["O", 0.1262, 0.2371, 0.9568], ["O", 0.0393, 0.6785, 0.1341], ["Dy", 0.1744, 0.1546, 0.3073], ["Dy", 0.162, 0.8876, 0.4125], ["Dy", 0.2881, 0.4054, 0.7237], ["Dy", 0.5367, 0.3762, 0.5355], ["Mg", 0.8061, 0.3472, 0.9569], ["O", 0.4108, 0.0042, 0.8355], ["O", 0.6673, 0.9196, 0.9217], ["O", 0.5789, 0.2092, 0.4215], ["O", 0.7532, 0.7827, 0.3888], ["O", 0.0846, 0.0184, 0.7523], ["O", 0.3973, 0.26, 0.6226], ["O", 0.5077, 0.6771, 0.9348], ["O", 0.5308, 0.1485, 0.1095], ["O", 0.1711, 0.4679, 0.8818], ["Dy", 0.0769, 0.8244, 0.7537], ["Dy", 0.9013, 0.4228, 0.2373], ["Dy", 0.0253, 0.1105, 0.0636], ["Mg", 0.5471, 0.314, 0.9745], ["O", 0.4431, 0.5121, 0.6581], ["O", 0.2194, 0.5173, 0.5614], ["O", 0.0866, 0.2688, 0.4417], ["O", 0.2293, 0.0562, 0.486], ["O", 0.7003, 0.7321, 0.7478], ["O", 0.9304, 0.4451, 0.032], ["Dy", 0.6167, 0.9219, 0.3608], ["Dy", 0.815, 0.1482, 0.7745], ["O", 0.4458, 0.7595, 0.7136], ["Dy", 0.0824, 0.1398, 0.593], ["Mg", 0.1399, 0.6149, 0.2538], ["Dy", 0.5033, 0.1663, 0.7591], ["Mg", 0.6814, 0.1168, 0.5479], ["O", 0.3865, 0.2868, 0.8796], ["O", 0.5314, 0.6625, 0.2069], ["O", 0.1542, 0.2665, 0.719], ["O", 0.8857, 0.339, 0.7879]]}, "notes_on_the_results": {"known_limit": "Against 12 measured cases on GaN and SiC, ten of this method's conduction edges were within about 0.8 eV, as often high as low. MgO's was about 3 eV too low, and that of an oxide of Al and Ti 1.5 eV too high. So a change in the barrier for electrons between insulators was no better than predicting none. Where our DFT code holds a lanthanide's 4f shell in the core, it uses pslibrary's PAW files with an added f projector. That projector was set by agreement with VASP, so a repeat in VASP isn't wholly independent. "}, "run_times": ["r²SCAN and HSE06 on the channel's crystal in our DFT code (4 atoms): 11 s on 16 vCPUs (Intel Xeon).", "melt, quench and vibrations of the glass with PET-MAD, 6 runs (96 atoms): 2,315 to 2,962 s each on 4 vCPUs (AMD EPYC).", "r²SCAN relaxation of the glass in our DFT code, 6 runs (96 atoms): 80 to 726 s each on 16 vCPUs (AMD EPYC, Intel Xeon).", "levels of the glass in our DFT code, once with HSE06 and twice with dielectric-dependent PBE0, 6 runs (96 atoms): 178 to 301 s each on 16 vCPUs (AMD EPYC, Intel Xeon).", "melt and quench of the insulator on the channel with PET-MAD, 10 runs (285 atoms): 971 to 2,263 s each on 16 vCPUs (AMD EPYC, Intel Xeon).", "r²SCAN relaxation of the stack in our DFT code, 10 runs (375 atoms): 327 to 1,827 s each on 16 vCPUs (AMD EPYC, Intel Xeon)."]}